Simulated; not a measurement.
{"formula": "VWF6", "space_group": "R-3", "property": "magnetic ordering temperature, exchange couplings and magnons", "method": {"name": "r²SCAN+U (U = 1 eV on V and 3 eV on W) fit to collinear orders' energies, with a classical Monte Carlo", "program": "The DFT code and UppASD 6.0.2", "known_error": "On oxides and fluorides with a U it was mostly too low, and came within a quarter of the measured ordering temperature for 7 of 9 in our first test but only 1 of 11 in a second, where it gave 0.1 to 2 times the measured one, and it was far too high for a ferromagnetic iodide."}, "notes": ["The couplings are from the energies of collinear orders, with the relaxed crystal held. 18 runs were made, in cells of up to 32 atoms. The k-meshes have 40 to 196 points.", "The Curie–Weiss temperature is much rougher than an ordering temperature, and can have the wrong sign where couplings compete.", "A coupling's neighbours are the number of such pairs that an atom of its first site has, on average.", "With a U the couplings and magnons may still be too strong. Classical spins order too low, which can hide that in the temperature.", "The values leave out spin–orbit coupling.", "The remaining notes are on the crystal's structure and ground state.", "The gap in r²SCAN+U may be too narrow, but a U on Mo or W can also open a gap in a crystal that is really a metal.", "The magnetic orders were compared without spin–orbit coupling, which is strong on W, and can change which is lowest.", "r²SCAN+U can choose the wrong magnetic order, or give one to a crystal that really has none."], "caution": "Some of these results are doubtful; see the notes after them.", "values": {"curie_temperature_K": 106, "mean_field_temperature_K": 148, "curie_weiss_temperature_K": 144, "model_keeps_the_order": true, "magnon_bandwidth_meV": 66, "spin_wave_stiffness_meV_Å2": 77, "exchange_stiffness_pJ_per_m": 1.4, "mean_spins_with_what_they_induce_μB": {"V": 3.0, "W": 2.0}, "chief_couplings": [{"pair": "V–W", "distance_Å": 3.81, "neighbours": 6, "J_meV": 6.64}, {"pair": "W–W", "distance_Å": 5.12, "neighbours": 6, "J_meV": -0.75}, {"pair": "W–W", "distance_Å": 5.63, "neighbours": 6, "J_meV": -0.77}, {"pair": "V–V", "distance_Å": 7.61, "neighbours": 6, "J_meV": 0.8}]}, "structure": {"cell": {"a": 5.119, "c": 14.388}, "sites": [["V", "3a", 0, 0, 0], ["W", "3b", 0, 0, 0.5], ["F", "18f", 0.0104, 0.3726, 0.2502]], "relaxed_in": "r²SCAN+U (U = 1 eV on V and 3 eV on W)", "starting_structure": "a calculated one from the Alexandria database"}, "ground_state": {"method": "r²SCAN+U", "program": "dft", "energy_above_hull_meV_per_atom": 13, "magnetic_order": "ferromagnetic"}, "notes_on_the_results": {"notes": ["They are fitted to E = −Σ J e·e over pairs of unit vectors, so a positive J favours parallel spins. There are 9 couplings, out to 7.6 Å, which take in those of longer bonds. Of the couplings, 5 are too small to tell from none, and taken as none. The fit misses the energies by 0.75 meV per spin, where those energies span 40 meV per spin. With only 7 of the couplings it misses by 0.85, so the others may be standing in for something else, and the results are rough.", "All of one atom's couplings add up to: V +44.6, W +30.7 meV.", "In the model this order is stable against every small turn, so no spiral, canting or other order lies lower.", "The magnons are from linear spin-wave theory without anisotropy. Their stiffness is the geometric mean of three principal values that run from 71 to 92 meV Å².", "With the same couplings, quantum spins that all had one S would have mean-field and Curie–Weiss temperatures (S + 1)/S times as large as these classical ones. But the model's moments differ in size, and if the real spins do too, no such factor holds."]}, "run_times": {"this_property": ["r²SCAN+U single point, 6 runs (spin-polarised): from 16 s (8 atoms, 196 k-points) to 24 s (16 atoms, 98 k-points) on 4 vCPUs (AMD EPYC), summing to 2.0 min.", "r²SCAN+U single point, 12 runs (spin-polarised): from 11 s (16 atoms, 80 k-points) to 23 s (32 atoms, 40 k-points) on 16 vCPUs (AMD EPYC), summing to 3.4 min.", "UppASD, classical Heisenberg Monte Carlo temperature scan with the model's ground state and spin waves (2 spins and 15 couplings per cell, supercells of some thousands of spins): 16 s on 16 vCPUs (Intel Xeon).", "Together these used 67 vCPU-minutes."]}}